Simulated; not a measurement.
{"property": "hyperfine couplings of a paramagnetic defect, as ESR and ENDOR would see them", "host": "crystalline InGaZnO₄, with Ga and Zn ordered in rows", "formula": "InGaZnO4", "defect": "S on a site of O", "symbol": "S_O", "charge": 3, "spin_S": "1/2", "lies_on": "site 4 of O's 4 kinds (3 In and 1 Zn at a mean 2.12 Å in the crystal)", "method": "Every coupling is calculated by DFT, and not measured, in the plane-wave PAW program VASP 6.6.1 (a patched build), with the tensors as in Szász, Hornos, Marsman and Gali (Phys. Rev. B 88, 075202). Each is under its method's name: the screened hybrid HSE06; DD-PBE0, an unscreened hybrid with a share of 1/ε∞ = 0.247 of exact exchange (with ε∞ from r²SCAN in our DFT code); the meta-GGA r²SCAN; or the GGA PBEsol. With less exact exchange a trapped carrier tends to spread further. The cell has 168 sites, on r²SCAN's lattice from our DFT code, with the Γ point alone, a cutoff of 405 eV and the PAW files Ga_d_GW, In_d, O, S_GW and Zn_GW. The starting structure and the spin came from an earlier search over sites, shapes and spins, in r²SCAN and HSE06 in our DFT code. HSE06 relaxed it at that spin, aiming at forces under 0.05 eV/Å. Each method was then made self-consistent at that one structure and spin, from HSE06's orbitals. The contact term includes VASP's perturbative term for the core's polarisation at O, which VASP finds with a GGA's potential in every method. It leaves out the frozen core's polarisation at Ga, In, S and Zn. The calculation is scalar-relativistic, with no spin–orbit coupling, and so has no g shift and no orbital term. It has no vibrations either. Nuclear spins, moments and abundances are from EasySpin's table, after Stone (IAEA INDC(NDS)-0658 and 0650). For Zn the quadrupole moment is from Stone's later table (INDC(NDS)-0833).", "lab_check": "For nuclei other than transition-metal guests' own, the method passed its check against 73 measured couplings of 45 centres: HSE06's median error in a coupling's size was 7%, with 65 within 30%. DD-PBE0's was 7%, r²SCAN's 10% and PBEsol's 19%. HSE06's median error in 16 measured quadrupole couplings' sizes was 8%, and 58 of 71 centres had the point group of their source's model. Signs weren't checked, and many of the measured values were read from abstracts or from others' tables. Another 8 measured centres have no finished calculation.", "known_error": "In tests in HSE06 on a few centres, the largest coupling of the atom with the most spin changed by up to 7% in a cell twice as large (5 centres, in SiC, AlN, Si₃N₄ and HfO₂), by up to 3% with a higher cutoff and finer grids (9 centres), and by under 1% when relaxed further (10). In the first two of those tests, weaker couplings changed by up to 11% and 6%. All of those were at the Γ point. For five more centres in smaller cells of InGaZnO₄, In₂O₃ and ZnO, three of them at a mean-value point, the higher cutoff and finer grids changed none by over 4%. In narrower gaps the spin reaches further, and the errors are larger: for Se⁺ in Si, in PBEsol, 512 sites on a mesh changed the nearest Si's coupling by about 20%, and a weaker one by over a factor of two. Each PAW file was tested on a few small radicals or free ions, against all-electron X2C in PySCF in the same functional, with the coupling's operator by our own code. Each isotope below has VASP's error in a for the worst test with s-like spin, and for the worst with pure p or d spin, whose a comes from polarisation alone, where there was such a test. Those errors are percentages of the all-electron HSE06 value, and a positive one lies on the side away from zero. With p or d spin, much of r²SCAN's and PBEsol's difference from HSE06 in a is this error in the core's treatment, so b and the atoms' spins compare the functionals more fairly. The field gradients weren't tested in that way. Quadrupole couplings of B, Zn, Ga, Ge and In may be somewhat off. Searching 47 defects again, with three times the random moves, found a state that was over 0.1 eV lower at 5 of their 154 stable charges (3%), all in oxides.", "definitions": "Couplings are for H = S·A·I, with the state's whole spin S, and include the sign of the isotope's magnetic moment. The isotropic part a is the contact term. The axial part b is half of the dipolar principal value of largest size, so an axial tensor has a + 2b along its axis and a − b across it. At g = 2, 28.0 MHz splits a line by 1 mT. Vzz is the electric field gradient's principal value of largest size, and η is |Vxx − Vyy|/|Vzz|. In the methods other than HSE06, b and Vzz are from the principal values whose axes lie nearest to HSE06's. An atom's spin is the net spin, in electrons, of all the space that is nearer to it than to any other atom, so a vacancy's is shared among its neighbours. The parts by angular momentum are those within its PAW sphere, which misses much of a diffuse orbital and can take in some of a neighbour's. Places are in Å from the defect's middle. They and the axes are in the Cartesian frame of the primitive cell below. A small v is a vacancy.", "notes": ["In the search this charge was never the lowest, at any Fermi level in the gap, so it would be seen only out of equilibrium, as after light or irradiation."], "structure_in_HSE06": {"in_words": "One S lies between the sites, with 1 O at 1.63 Å, 1 Zn at 2.37 Å and 1 In at 2.49 Å. A 4-fold site of O is empty, 1.32 Å from the S. Of the host's other atoms, these have drawn together: In–O from 3.38 to 2.24 Å.", "atoms_as_element_x_y_z_spin": ["S -0.18 0.56 0.29 0.48", "O 0.30 1.38 1.61 0.07", "O -1.51 2.33 -0.25 0.30", "In 2.01 -1.56 -1.36 0.01", "Zn 0.17 -0.93 2.09 0.04", "In -1.62 -1.61 -1.44 0.00", "In 0.28 1.49 -1.98 0.00", "O 0.20 -2.33 -2.31 0.00", "Zn -1.62 2.42 1.76 0.00", "O -1.49 0.32 -2.33 0.00", "O 1.96 0.32 -2.29 0.00", "O 2.01 2.43 -0.24 0.00", "O 1.92 -1.51 1.90 0.04"]}, "spin_on_all_atoms_by_element": {"HSE06": {"Ga": 0.0, "In": 0.01, "O": 0.46, "S": 0.48, "Zn": 0.04}, "DD-PBE0": {"Ga": 0.0, "In": 0.01, "O": 0.46, "S": 0.48, "Zn": 0.04}, "r²SCAN": {"Ga": 0.0, "In": 0.01, "O": 0.48, "S": 0.47, "Zn": 0.04}, "PBEsol": {"Ga": 0.0, "In": 0.02, "O": 0.48, "S": 0.44, "Zn": 0.05}}, "isotopes": {"³³S": {"I": "3/2", "γ/2π_MHz/T": 3.272, "Q_barn": -0.0678, "natural_abundance_percent": 0.76, "tests_on_radicals": {"with s-like spin": {"all_electron_a_in_HSE06_MHz": 230, "VASP's_error_percent": {"HSE06": 1, "r²SCAN": -3, "PBEsol": 3}}, "with pure p spin": {"all_electron_a_in_HSE06_MHz": 34.3, "VASP's_error_percent": {"HSE06": -1, "r²SCAN": -18, "PBEsol": 18}}, "VASP's_error_in_b_in_HSE06_percent": 0}}, "¹⁷O": {"I": "5/2", "γ/2π_MHz/T": -5.774, "Q_barn": -0.0256, "natural_abundance_percent": 0.038, "tests_on_radicals": {"with s-like spin": {"all_electron_a_in_HSE06_MHz": -275, "VASP's_error_percent": {"HSE06": 3, "r²SCAN": 15, "PBEsol": 6}}, "with pure p spin": {"all_electron_a_in_HSE06_MHz": -58.8, "VASP's_error_percent": {"HSE06": 5, "r²SCAN": 69, "PBEsol": 19}}, "VASP's_error_in_b_in_HSE06_percent": 2}}, "¹¹⁵In": {"I": "9/2", "γ/2π_MHz/T": 9.386, "Q_barn": 0.77, "natural_abundance_percent": 95.71, "tests_on_radicals": {"with s-like spin": {"all_electron_a_in_HSE06_MHz": 3007, "VASP's_error_percent": {"HSE06": -3, "r²SCAN": 0, "PBEsol": 1}}, "with pure p spin": {"all_electron_a_in_HSE06_MHz": -489, "VASP's_error_percent": {"HSE06": -3, "r²SCAN": 2, "PBEsol": -2}}, "VASP's_error_in_b_in_HSE06_percent": 0}}, "⁶⁷Zn": {"I": "5/2", "γ/2π_MHz/T": 2.669, "Q_barn": 0.122, "natural_abundance_percent": 4.1, "tests_on_radicals": {"with s-like spin": {"all_electron_a_in_HSE06_MHz": 577, "VASP's_error_percent": {"HSE06": -2, "r²SCAN": -1, "PBEsol": 0}}, "VASP's_error_in_b_in_HSE06_percent": 3}}, "⁶⁹Ga": {"I": "3/2", "γ/2π_MHz/T": 10.248, "Q_barn": 0.171, "natural_abundance_percent": 60.108, "tests_on_radicals": {"with s-like spin": {"all_electron_a_in_HSE06_MHz": 1783, "VASP's_error_percent": {"HSE06": -1, "r²SCAN": -3, "PBEsol": 0}}, "with pure p spin": {"all_electron_a_in_HSE06_MHz": -310, "VASP's_error_percent": {"HSE06": 22, "r²SCAN": 31, "PBEsol": 5}}, "VASP's_error_in_b_in_HSE06_percent": -2}}}, "about_the_shells": "No symmetry was imposed on the runs. The approximate point group has those of the crystal's operations that keep the nearby atoms within 0.07 Å (0.2 Å in a flexible network, if its bonds match), and the main spins and their couplings within 15%, in HSE06 or on a mesh if one was run. Spins and tensors are averaged over it, since the supercell and its k-point often have less symmetry than the defect. Where they split like nuclei by more than that, the group found is too low. A shell is the nuclei of one element that lie about as far from the defect's middle and whose principal values match within about 5% of the largest, by symmetry or by chance. Its values are their mean, and its place, neighbours and axis are those of one of them. Only the defect's own atoms, those with the most spin and the most strongly coupled are given, and none that lies nearly as close to the defect's image in the next cell. The values are for one frozen structure, whose spin can be gathered on fewer atoms than ESR finds. A real centre that hops or tunnels between like distortions shows their average, and one on another of the host's sites may differ.", "approximate_point_group": "C1", "shells": [{"nucleus": "³³S", "count": 1, "role": "the defect's own and the one with the most spin in HSE06", "place_Å": "-0.18 0.56 0.29", "neighbours": "1 O at 1.63 Å, 1 Zn at 2.37 Å and 1 In at 2.49 Å", "spin_on_each_atom": {"HSE06": 0.485, "DD-PBE0": 0.485, "r²SCAN": 0.465, "PBEsol": 0.442}, "spin_in_its_sphere_in_HSE06": {"s": 0.022, "p": 0.314, "d": 0.007}, "isotropic_a_MHz": {"HSE06": 77.4, "DD-PBE0": 76.1, "r²SCAN": 94.6, "PBEsol": 60.3}, "axial_b_MHz": {"HSE06": 54.8, "DD-PBE0": 54.9, "r²SCAN": 51.8, "PBEsol": 48.6}, "principal_values_in_HSE06_MHz": [187, 24.2, 21.0], "axis_of_b_in_HSE06": "0.76 -0.58 0.29", "quadrupole_coupling_eQVzz/h_MHz": {"HSE06": 44.9, "DD-PBE0": 45.0, "r²SCAN": 43.4, "PBEsol": 42.3}, "η_in_HSE06": 0.83}, {"nucleus": "¹⁷O", "count": 1, "place_Å": "-1.51 2.33 -0.25", "from_the_nearest_atom_with_the_most_spin_Å": 2.27, "neighbours": "1 Zn at 2.02 Å, 2 In at 2.16 to 2.20 Å and 1 S at 2.27 Å", "spin_on_each_atom": {"HSE06": 0.301, "DD-PBE0": 0.3, "r²SCAN": 0.287, "PBEsol": 0.261}, "spin_in_its_sphere_in_HSE06": {"s": 0.013, "p": 0.256}, "isotropic_a_MHz": {"HSE06": -93.5, "DD-PBE0": -93.1, "r²SCAN": -99.9, "PBEsol": -68.3}, "core's_part_of_a_in_HSE06_MHz": 41.7, "axial_b_MHz": {"HSE06": -48.4, "DD-PBE0": -48.4, "r²SCAN": -46.1, "PBEsol": -39.9}, "principal_values_in_HSE06_MHz": [-190, -45.4, -44.7], "axis_of_b_in_HSE06": "-0.57 0.82 -0.05", "quadrupole_coupling_eQVzz/h_MHz": {"HSE06": -4.41, "DD-PBE0": -4.39, "r²SCAN": -4.13, "PBEsol": -3.54}, "η_in_HSE06": 0.3}, {"nucleus": "¹¹⁵In", "count": 1, "place_Å": "-3.14 1.34 -1.27", "from_the_nearest_atom_with_the_most_spin_Å": 3.42, "neighbours": "6 O at 2.13 to 2.23 Å", "spin_on_each_atom": {"HSE06": -0.003, "DD-PBE0": -0.003, "r²SCAN": -0.003, "PBEsol": -0.002}, "spin_in_its_sphere_in_HSE06": {"s": -0.002, "p": -0.002}, "isotropic_a_MHz": {"HSE06": -56.2, "DD-PBE0": -55.2, "r²SCAN": -58.0, "PBEsol": -49.9}, "axial_b_MHz": {"HSE06": -1.33, "DD-PBE0": -1.32, "r²SCAN": -1.38, "PBEsol": -1.0}, "principal_values_in_HSE06_MHz": [-58.9, -55.3, -54.4], "axis_of_b_in_HSE06": "0.73 0.37 0.57", "quadrupole_coupling_eQVzz/h_MHz": {"HSE06": 165, "DD-PBE0": 165, "r²SCAN": 157, "PBEsol": 160}, "η_in_HSE06": 0.73}, {"nucleus": "¹⁷O", "count": 1, "place_Å": "0.30 1.38 1.61", "from_the_nearest_atom_with_the_most_spin_Å": 1.63, "neighbours": "1 S at 1.63 Å, 1 Ga at 1.98 Å and 1 Zn at 2.19 Å", "spin_on_each_atom": {"HSE06": 0.071, "DD-PBE0": 0.071, "r²SCAN": 0.074, "PBEsol": 0.079}, "spin_in_its_sphere_in_HSE06": {"s": 0.001, "p": 0.057}, "isotropic_a_MHz": {"HSE06": -8.78, "DD-PBE0": -8.71, "r²SCAN": -13.4, "PBEsol": -5.32}, "core's_part_of_a_in_HSE06_MHz": 10.3, "axial_b_MHz": {"HSE06": -13.9, "DD-PBE0": -14.0, "r²SCAN": -13.9, "PBEsol": -14.0}, "principal_values_in_HSE06_MHz": [-36.6, 6.26, 4.04], "axis_of_b_in_HSE06": "-0.64 0.76 -0.11", "quadrupole_coupling_eQVzz/h_MHz": {"HSE06": -10.1, "DD-PBE0": -10.2, "r²SCAN": -9.96, "PBEsol": -9.17}, "η_in_HSE06": 0.23}, {"nucleus": "¹⁷O", "count": 1, "place_Å": "1.92 -1.51 1.90", "from_the_nearest_atom_with_the_most_spin_Å": 3.37, "neighbours": "2 Zn at 1.85 to 1.97 Å and 1 Ga at 1.86 Å", "spin_on_each_atom": {"HSE06": 0.036, "DD-PBE0": 0.036, "r²SCAN": 0.043, "PBEsol": 0.047}, "spin_in_its_sphere_in_HSE06": {"s": 0.002, "p": 0.031}, "isotropic_a_MHz": {"HSE06": -11.0, "DD-PBE0": -10.9, "r²SCAN": -13.4, "PBEsol": -9.86}, "core's_part_of_a_in_HSE06_MHz": 5.06, "axial_b_MHz": {"HSE06": -6.11, "DD-PBE0": -6.11, "r²SCAN": -7.4, "PBEsol": -7.57}, "principal_values_in_HSE06_MHz": [-23.2, -4.93, -4.85], "axis_of_b_in_HSE06": "0.63 -0.48 0.61", "quadrupole_coupling_eQVzz/h_MHz": {"HSE06": 4.23, "DD-PBE0": 4.24, "r²SCAN": 4.18, "PBEsol": 4.19}, "η_in_HSE06": 0.83}, {"nucleus": "¹¹⁵In", "count": 1, "place_Å": "-1.45 4.28 -1.27", "from_the_nearest_atom_with_the_most_spin_Å": 4.22, "neighbours": "6 O at 2.14 to 2.23 Å", "spin_on_each_atom": {"HSE06": 0.007, "DD-PBE0": 0.007, "r²SCAN": 0.008, "PBEsol": 0.01}, "spin_in_its_sphere_in_HSE06": {"p": 0.004, "d": 0.005}, "isotropic_a_MHz": {"HSE06": 0.55, "DD-PBE0": 1.95, "r²SCAN": 10.9, "PBEsol": 49.8}, "axial_b_MHz": {"HSE06": 7.72, "DD-PBE0": 7.76, "r²SCAN": 7.58, "PBEsol": 7.86}, "principal_values_in_HSE06_MHz": [16.0, -7.84, -6.52], "axis_of_b_in_HSE06": "0.12 0.79 -0.60", "quadrupole_coupling_eQVzz/h_MHz": {"HSE06": 181, "DD-PBE0": 181, "r²SCAN": 173, "PBEsol": 177}, "η_in_HSE06": 0.56}, {"nucleus": "⁶⁷Zn", "count": 1, "place_Å": "0.17 -0.93 2.09", "from_the_nearest_atom_with_the_most_spin_Å": 2.37, "neighbours": "3 O at 1.85 to 1.99 Å and 1 S at 2.37 Å", "spin_on_each_atom": {"HSE06": 0.035, "DD-PBE0": 0.035, "r²SCAN": 0.037, "PBEsol": 0.042}, "spin_in_its_sphere_in_HSE06": {"p": 0.006, "d": 0.016}, "isotropic_a_MHz": {"HSE06": -3.05, "DD-PBE0": -3.1, "r²SCAN": -5.41, "PBEsol": 1.53}, "axial_b_MHz": {"HSE06": 3.09, "DD-PBE0": 3.11, "r²SCAN": 3.36, "PBEsol": 3.42}, "principal_values_in_HSE06_MHz": [-7.86, -4.41, 3.14], "axis_of_b_in_HSE06": "0.07 -0.42 0.90", "quadrupole_coupling_eQVzz/h_MHz": {"HSE06": 33.1, "DD-PBE0": 33.2, "r²SCAN": 32.4, "PBEsol": 32.3}, "η_in_HSE06": 0.92}, {"nucleus": "⁶⁹Ga", "count": 1, "place_Å": "3.51 -0.55 1.76", "from_the_nearest_atom_with_the_most_spin_Å": 4.13, "neighbours": "5 O at 1.86 to 2.15 Å", "spin_on_each_atom": {"HSE06": 0.0, "DD-PBE0": 0.0, "r²SCAN": 0.0, "PBEsol": 0.0}, "isotropic_a_MHz": {"HSE06": -4.4, "DD-PBE0": -4.43, "r²SCAN": -5.92, "PBEsol": -5.26}, "axial_b_MHz": {"HSE06": -0.22, "DD-PBE0": -0.22, "r²SCAN": -0.26, "PBEsol": -0.31}, "principal_values_in_HSE06_MHz": [-4.84, -4.23, -4.14], "axis_of_b_in_HSE06": "-0.32 0.42 0.85", "quadrupole_coupling_eQVzz/h_MHz": {"HSE06": 10.0, "DD-PBE0": 10.0, "r²SCAN": 9.16, "PBEsol": 7.94}, "η_in_HSE06": 0.28}], "agreement_between_methods": {"about": "Each is against HSE06. The overlap is 1 − Σ|s − s′|/Σ(|s| + |s′|) over all atoms, and is 1 where their spins are the same. The counts and the mean are over the shells above that have a principal value of 5 MHz or more in HSE06, and the mean is of the changes' sizes, in the principal value whose axis lies nearest to that of HSE06's largest. DD-PBE0 has nearly HSE06's share of exact exchange in this host, so their agreement is little test.", "DD-PBE0": {"overlap_of_the_atoms'_spins": 1.0, "shells_with_the_same_sign_of_a": "7 of 7", "same_strongest_shell": true, "mean_change_in_the_largest_principal_value_percent": 2}, "r²SCAN": {"overlap_of_the_atoms'_spins": 0.97, "shells_with_the_same_sign_of_a": "7 of 7", "same_strongest_shell": false, "mean_change_in_the_largest_principal_value_percent": 21}, "PBEsol": {"overlap_of_the_atoms'_spins": 0.92, "shells_with_the_same_sign_of_a": "6 of 7", "same_strongest_shell": false, "mean_change_in_the_largest_principal_value_percent": 60}}, "host_crystal": {"space_group": "P2/m", "primitive_cell_Å": ["6.6346 0.0248 0.0275", "-1.6479 2.8543 0.0000", "1.6985 0.9806 8.6074"], "supercell_matrix": [[-2, -3, 1], [0, 3, -1], [-1, -3, -1]], "nearest_image_Å": 13.2}, "run_times": ["a rough start in PBEsol or PBEsol+U, an HSE06 relaxation, and the couplings in HSE06 and then in the three other methods, in VASP (168 atoms): 10,008 s on 32 vCPUs (AMD EPYC)."]}